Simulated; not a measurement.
{"formula": "Lu2V2O7", "space_group": "Fd-3m", "property": "lattice thermal conductivity", "of": {"temperature_K": 300}, "method": {"name": "the phonons' Boltzmann equation with three-phonon, four-phonon and isotope scattering but none by spins, and wave-like tunnelling between branches, on forces from r²SCAN+U", "program": "The DFT code, phono3py 4.13 and FourPhonon 1.3, with our own scripts for the force constants", "known_error": "In our tests near 300 K, some in PBEsol, crystals that were too anharmonic for this method or had imaginary modes came out at 0.3 to 4 times the measured value."}, "notes": ["The crystal is taken as perfectly ordered, and any mixing of its elements on one kind of site, as in a solid solution, would usually lower the conductivity, and greatly if their masses differ widely.", "The forces are those of the ferromagnetic state that was calculated, at 0 K. Heat that the spins carry is left out, and so is their scattering of phonons. That scattering would lower the lattice's part, above all where the spins are disordered. In our test at 300 K, MnF₂, MnO and MnTe, and NiO and Fe₂O₃ with a U, came out at 0.7 to 1.4 times their measured conductivities, but Cr₂O₃ at 3.4 times.", "Wavevectors q are in the reciprocal axes of the conventional cell.", "The remaining notes are on the crystal's structure and ground state.", "r²SCAN+U can choose the wrong magnetic order, or give one to a crystal that really has none.", "A U can give moments to a compound with one d electron that really has none, as it does the metal SrVO₃, and VO₂, whose ions really pair."], "caution": "Some of these results are doubtful; see the notes after them.", "structure": {"origin_choice": 2, "cell": {"a": 9.904}, "sites": [["Lu", "16c", 0, 0, 0], ["V", "16d", 0.5, 0.5, 0.5], ["O", "8a", 0.125, 0.125, 0.125], ["O", "48f", 0.4178, 0.125, 0.125]], "relaxed_in": "r²SCAN+U (U = 1 eV on V)", "starting_structure": "a calculated one from the Materials Project"}, "values": {"conductivity_W_per_m_K": null}, "ground_state": {"method": "r²SCAN+U", "program": "dft", "energy_above_hull_meV_per_atom": 35, "magnetic_order": "ferromagnetic"}, "notes_on_the_results": {"notes": ["The conductivity isn't settled, since at 300 K the calculated widths of its phonons are on average 13.2% of their frequencies, and we trust this perturbation theory only up to 8%. The fitted force constants give no imaginary phonon.", "The solution itself came to 1.68 W/(m K), as a mean over directions. That and the figures below may be far off, and count as no values. In our tests, crystals that were too anharmonic mostly came out at 0.4 to 0.9 times their measured conductivities, but CuI at 4 times. The force constants were fitted to the forces in 32 randomly displaced supercells, with Born charges found by perturbation theory with PBEsol+U, on the crystal as relaxed in that.", "The heat capacity is 2.94 MJ/(m³ K). In displacements as large as classical thermal motion's, the cubic forces are 14% of the harmonic ones. The strongest bonds set that figure, which says little of a loosely held atom. Over all the modes, most of which carry little heat, the phonons' widths are on average 13.2% of their frequencies. Four-phonon collisions make 19% of the scattering of those that carry the heat.", "Half of the heat is carried by phonons below 134 cm⁻¹, and nine tenths below 434, in a spectrum that reaches 779. Half is carried by free paths of over 0.80 nm, in modes that hold 3.7% of the heat capacity. Half is carried by phonons that are faster than 2.6 km/s, and half by those that live longer than 0.33 ps. These medians follow whichever modes still carry the heat, so more scattering can raise them.", "By frequency, in steps of 100 cm⁻¹ from zero, the shares of the heat are 42, 27, 11, 7, 6 and 4%, with 3% above 600. By branch, counted from the lowest at each wavevector, the first 6 carry 8, 12, 3, 1, 1 and 14%, and the other 60 together 60%.", "These are the 8 modes with the largest shares of the heat on this mesh of 343 wavevectors, each with its number of equivalent wavevectors, its frequency, speed and lifetime, and their joint share: branch 6 at q = (1/7, 1/7, 1/7), ×8, 50 cm⁻¹, 4.7 km/s, 2.9 ps, 7.5%; branch 1 at q = (1/7, 1/7, 1/7), ×8, 29 cm⁻¹, 3.0 km/s, 6.5 ps, 6.5%; branch 2 at q = (1/7, 1/7, 1/7), ×8, 29 cm⁻¹, 3.0 km/s, 6.5 ps, 6.5%; branch 6 at q = (2/7, 0, 0), ×6, 60 cm⁻¹, 4.4 km/s, 3.1 ps, 4.9%; branch 2 at q = (2/7, 2/7, 0), ×12, 41 cm⁻¹, 2.3 km/s, 3.0 ps, 2.2%; branch 3 at q = (3/7, 1/7, 1/7), ×24, 47 cm⁻¹, 1.9 km/s, 2.0 ps, 1.7%; branch 19 at q = (3/7, 1/7, 1/7), ×24, 176 cm⁻¹, 5.5 km/s, 0.27 ps, 1.6%; branch 6 at q = (2/7, 2/7, 0), ×12, 70 cm⁻¹, 2.7 km/s, 1.4 ps, 1.3%. The modes nearest Γ also stand for the longer waves that the mesh misses, so their shares, and those of the lowest frequencies, depend on the mesh. The four-phonon rates are sampled at random, so the lifetime and share of a mode that is scattered mostly that way can be far off.", "It would be 11% higher without four-phonon scattering, the same with one isotope of each element, and the same by relaxation times. Tunnelling between modes gives 63% of it, or 1.1 W/(m K), which is left out of the shares of the heat above. Tunnelling isn't calculated again for any figure in grains, with one isotope or without four-phonon scattering. Our own correction for the longest sound waves, which phono3py's mesh samples poorly, gives 4% of the conductivity. In grains of 100 nm, whose walls scatter every phonon, it is 1.65 W/(m K), or 98% as much.", "At 300 K its phonons are strongly damped. Heat then also shifts their frequencies, which is left out, and can change the value by a third or more.", "A separate calculation of its harmonic spectrum, by frozen waves, found no imaginary mode at its own wavevectors."]}, "run_times": {"this_property": ["Drawing of randomly displaced supercells: 2 s on 4 vCPUs (AMD EPYC).", "r²SCAN+U single point, 15 runs (spin-polarised): from 77 s (66 atoms, 12 k-points) to 6.0 min (110 atoms, 6 k-points) on 16 vCPUs, summing to 47 min.", "r²SCAN+U single point, 8 runs (spin-polarised): from 6 s (110 atoms, 6 k-points) to 8 s (66 atoms, 32 k-points) on one H100 GPU, summing to 56 s.", "r²SCAN+U single point, 13 runs (spin-polarised): from 2.4 min (66 atoms, 9 k-points) to 26 min (110 atoms, 6 k-points) on 4 vCPUs, summing to 2.0 h.", "PBEsol+U single point, 5 runs (22 atoms, spin-polarised): from 7 s (3×3×3 k-mesh, light settings) to 15 s (6×6×6 k-mesh) on 4 vCPUs, summing to 60 s.", "PBEsol+U search for the lowest filling of the orbitals, 2 runs (22 atoms, spin-polarised, light settings): 7 s (16 k-points) and 58 s (2×2×2 k-mesh) on 4 vCPUs (Intel Xeon 6975P-C).", "PBEsol+U relaxation (22 atoms, 4×4×4 k-mesh, spin-polarised, 5 steps): 33 s on 4 vCPUs (Intel Xeon Platinum 8488C).", "PBEsol+U single point with band energies, 2 runs (22 atoms, 6×6×6 k-mesh, spin-polarised): 20 s (bands at 30 k-points) and 37 s (bands at 12 k-points) on 4 vCPUs (Intel Xeon).", "PBEsol+U DFPT permittivity and Born charges with their ground state (22 atoms, 5×5×5 k-mesh, 6×6×6 k-mesh for the field's response in a reduced basis, spin-polarised): 3.1 min on 16 vCPUs (Intel Xeon).", "phono3py and FourPhonon, phonon Boltzmann transport with three-phonon scattering and randomly sampled four-phonon processes, after a fit of force constants to given forces (22 atoms, 343 three-phonon q-points): 73 s on 16 vCPUs (AMD EPYC).", "Together these used 22 vCPU-hours and 56 s of an H100."]}}